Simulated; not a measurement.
{"property": "capture of carriers at a defect's level", "host": "4H-SiC", "formula": "SiC", "space_group": "P6_3mc", "defect": "Os on a site of Si", "symbol": "Os_Si", "level": "(+2/+1)", "lies_on": "the quasi-cubic site of Si", "series": ["Capture at the levels of Os_Si in 4H-SiC", "Capture at the (+2/+1) level of Os_Si in 4H-SiC, alone and with a neighbouring defect", "Capture at the (+2/+1) level of defects on a site of Si in 4H-SiC", "Capture at the (+2/+1) level of Os on a group-IV site, in several hosts"], "method": "Every value is calculated by DFT, and not measured, in our plane-wave PAW DFT code. Each is under its method's name: the screened hybrid HSE06; DD-r²SCAN, which is r²SCAN with a share of 1/ε∞ = 0.151 of unscreened exact exchange; the middle-range hybrid HISS; or plain r²SCAN, whose gap is too narrow. The cell has 160 sites, on r²SCAN's lattice, with a shifted 2×2×2 k-mesh and smooth cutoffs centred on 390 eV (HSE06 and HISS) and 540 eV (DD-r²SCAN and r²SCAN). Each charge's start came from a search of many sites, shapes and spins in r²SCAN and HSE06. HSE06 relaxed those starts. To find two states that a downhill path joins, one charge's structure is then given the other charge and relaxed. Each method relaxed both states at those spins, and followed each along the line through the minima, with closed shells kept unpolarised. Lower electronic states were searched for at both minima's structures, and not at the other points. The points take a looser SCF tolerance than the default, which moved a test's energy by under 0.2 meV. Where the carrier leaves its orbital on the defect, the difference of the two curves is extended as a straight line. Levels have Kumagai and Oba's correction (Phys. Rev. B 89, 195205), and count from that method's own band edges. The ions beyond the cell are added, as a second vibration that a point charge displaces, to the relaxation energies, Huang–Rhys factors, light, barriers and cross-sections. Cross-sections follow Alkauskas, Yan and Van de Walle (Phys. Rev. B 90, 075202), on each method's anharmonic curves. All take HSE06's electron–phonon coupling with the bands within 26 meV of the edge, uncorrected for the cell's charge, and a point charge's Sommerfeld factor at HSE06's harmonic mean mass. That analysis is by our own code. There is no spin–orbit coupling, dispersion term, vibrational entropy or narrowing of the gap by vibrations.", "lab_check": {"result": "This kind missed most of the marks that were set before it was compared with measurements. Only its levels passed. The figures are HSE06's, mostly for Si, Ge and GaN, and no gate oxide or silicon nitride was checked.", "levels": "Passed in HSE06 and DD-r²SCAN, and missed in the other two. 55 of 57 were found, and missed by 0.13 eV on average (10% of the gap), and by up to 0.67. DD-r²SCAN's missed by 0.13, HISS's by 0.18 and r²SCAN's by 0.28. Differences within a host missed by 0.14 eV, which is 90% of their mean size, though those over 0.2 eV had the right sign in 93% of pairs. The only three in oxides (Ga₂O₃ and ZnO) were all about 0.4 eV too shallow (34 to 71% of their depth). HSE06's gaps of GaN and AlN are 8% too narrow, and the other hybrids' 5 to 16% too wide. Oxides' gaps may be further off.", "relaxation_energies": "Missed. 20 were too large by 0.17 eV on average (53% of the measured mean), as an offset and not a factor, and the other hybrids' were larger still. In GaN about 0.07 eV of that comes from how the measured ones are defined. Changes within a host were good to 28%, and those over 0.1 eV had the right sign in 96% of pairs. Ten phonon energies were 37% too low, largely as they leave out the ions beyond the cell.", "light": "Missed. All 16 energies were too low, by 0.45 eV on average (17%; DD-r²SCAN's missed by 12% and HISS's by 11%) and by up to 1.3 in ZnO, though changes over 0.2 eV within a host all had the right sign. Ten widths in GaN were within 11% on average, but their order was unreliable.", "cross_sections": "Missed badly. 30 of 44 got a value. The 16 that release under three times their relaxation energy were off by a median factor of 10, and by up to 10⁵. The other 14 were off by a median factor of about 6,000, and by up to 10¹⁰ or more, nearly all too low, as were all 7 at attractive centres.", "barriers": "Missed. The cross-sections' own had a value for only 11, which missed by 0.02 eV on average, or as much as their size. Of the 16 classical barriers on the curves, 8 were under 0.1 eV, and the rest were 0.12 to 2.3 eV. So a high barrier or a small cross-section here doesn't show that the real capture is slow."}, "known_error": "A random sample, of 69 levels of 25 defects, was repeated in HSE06 in a cell about twice as large, at one k-point. In gaps over 2 eV the levels moved by 0.3% of the gap on average, the relaxation energies by 1.5% of their mean and the barriers by 5% of theirs. In narrower gaps those were 1.3%, 7% and 27%, the last mostly in a few cases. Cross-sections typically moved under twofold, but at worst by over 10⁵ (in Ge). By the later, fuller set of those repeats, about one in nine distances between the minima, and one in seven Huang–Rhys factors, moved by 10% or more. Searching 26 crossings in all coordinates changed their barriers by about 20% of their mean, and lowered 5 by over 0.1 eV. In a small cell, VASP's HSE06 repeated 172 sums of the two relaxation energies to 0.3% of their mean in the wider gaps, and to 0.5% in the narrower. In one more it ended in another electronic state, and was 55% higher. A barrier that rests on an extended curve is rough. Searching 47 defects again, with three times the random moves, found a state that was over 0.1 eV lower at 5 of their 154 stable charges (3%), all in oxides.", "definitions": "Q is the mass-weighted distance along the straight line from the higher charge's minimum (x = 0) to the lower's (x = 1). A charge's relaxation energy is its energy at the other's structure above its own minimum. Its phonon energy is from the cell's curvature along Q about that minimum, and its Huang–Rhys factor counts the phonons in its relaxation. A barrier on the curves is the least classical energy at which the two states meet, with the carrier at its band's edge. Tunnelling or a crossing off the line can make a real activation energy far lower, and a repulsive centre's field adds to it. Marcus's is (released − λ)²/4λ, for the mean relaxation energy λ, where the two are within twofold. A capture is inverted if it releases more than the final charge's relaxation energy. Light's energies are vertical ones, between the level and that band's edge. They're given where they lie in the gap and both charges keep the carrier on the defect, and don't show that it glows. A width is at half height, for a Gaussian. It takes one vibration along the line for all those in the cell, and so is narrower than they would give wherever soft and stiff ones both take part. A cross-section is for direct capture by many phonons alone, into one final structure, and is the coefficient over √(3kT/m), with the density-of-states mass. It leaves out capture through excited or hydrogen-like states, other vibrations, Auger capture and light, so a real one can be far larger. The carrier is taken to be in its band, though many oxides trap holes by themselves. A host's atom between the sites, with an empty site beside it, has sometimes just swung aside by about 1 Å, with its bonds whole. A small v is a vacancy.", "band_gap_eV": {"HSE06": 3.14, "DD-r²SCAN": 3.5, "HISS": 3.68, "r²SCAN": 2.61}, "level_above_valence_band_eV": {"HSE06": 0.33, "DD-r²SCAN": 0.51, "HISS": 0.45, "r²SCAN": 0.14}, "distance_between_the_minima_u½Å": {"HSE06": 0.53, "DD-r²SCAN": 0.53, "HISS": 0.56, "r²SCAN": 0.5}, "longest_move_of_an_atom_Å": {"HSE06": 0.04, "DD-r²SCAN": 0.04, "HISS": 0.04, "r²SCAN": 0.03}, "part_of_each_relaxation_energy_from_ions_beyond_the_cell_eV": 0.09, "states": [{"charge": 2, "net_spin_μB": 2, "structure_in_HSE06": "One Os lies on a 4-fold site of Si, with 4 C at 1.93 to 1.94 Å.", "relaxation_energy_eV": {"HSE06": 0.25, "DD-r²SCAN": 0.26, "HISS": 0.28, "r²SCAN": 0.23}, "phonon_energy_meV": {"HSE06": 70, "DD-r²SCAN": 70, "HISS": 72, "r²SCAN": 68}, "Huang_Rhys_factor": {"HSE06": 3.1, "DD-r²SCAN": 3.1, "HISS": 3.4, "r²SCAN": 2.8}}, {"charge": 1, "net_spin_μB": 1, "structure_in_HSE06": "One Os lies on a 4-fold site of Si, with 4 C at 1.95 to 1.98 Å.", "relaxation_energy_eV": {"HSE06": 0.26, "DD-r²SCAN": 0.26, "HISS": 0.28, "r²SCAN": 0.23}, "phonon_energy_meV": {"HSE06": 71, "DD-r²SCAN": 71, "HISS": 73, "r²SCAN": 69}, "Huang_Rhys_factor": {"HSE06": 3.1, "DD-r²SCAN": 3.1, "HISS": 3.4, "r²SCAN": 2.8}}], "electron_capture": {"reaction": "Os_Si(+2) + e⁻ → Os_Si(+1)", "centre": "attractive", "energy_released_eV": {"HSE06": 2.82, "DD-r²SCAN": 3.0, "HISS": 3.23, "r²SCAN": 2.47}, "barrier_rests_on_an_extended_curve_in": "HSE06, DD-r²SCAN, HISS and r²SCAN", "barrier_on_the_curves_eV": {"HSE06": "over 2.5", "DD-r²SCAN": "over 2.5", "HISS": "over 2.5", "r²SCAN": "over 2.5"}, "Marcus's_barrier_eV": {"HSE06": "over 2.5", "DD-r²SCAN": "over 2.5", "HISS": "over 2.5", "r²SCAN": "over 2.5"}, "emitted_light_eV": {"HSE06": 2.56, "DD-r²SCAN": 2.74, "HISS": 2.95, "r²SCAN": 2.24}, "its_width_at_0_K_eV": {"HSE06": 0.35, "DD-r²SCAN": 0.35, "HISS": 0.37, "r²SCAN": 0.34}, "absorbed_light_that_frees_the_carrier_eV": {"HSE06": 3.07, "DD-r²SCAN": 3.25, "HISS": 3.51}, "doubts_on_the_cross_section": "In HSE06 the capture releases over three times its relaxation energy, where one vibration gives far too little, and other routes usually take over. An attractive centre often captures much faster through its hydrogen-like states.", "direct_multiphonon_cross_section_at_300_K_cm²": {"HSE06": "under 1e-24", "DD-r²SCAN": "under 1e-24", "HISS": "under 1e-24", "r²SCAN": "under 1e-24"}, "in_HSE06": {"coupling_eV_per_u½Å": 0.021, "coupling_taken_at": "Os_Si(+1)", "Sommerfeld_factor_at_300_K": 19.0}}, "hole_capture": {"reaction": "Os_Si(+1) + h⁺ → Os_Si(+2)", "centre": "repulsive", "energy_released_eV": {"HSE06": 0.33, "DD-r²SCAN": 0.51, "HISS": 0.45, "r²SCAN": 0.14}, "barrier_on_the_curves_eV": {"HSE06": 0.01, "DD-r²SCAN": 0.06, "HISS": 0.03, "r²SCAN": 0.01}, "Marcus's_barrier_eV": {"HSE06": 0.0, "DD-r²SCAN": 0.06, "HISS": 0.03, "r²SCAN": 0.01}, "emitted_light_eV": {"HSE06": 0.07, "DD-r²SCAN": 0.25, "HISS": 0.17}, "absorbed_light_that_frees_the_carrier_eV": {"HSE06": 0.58, "DD-r²SCAN": 0.76, "HISS": 0.74, "r²SCAN": 0.37}, "no_cross_section": "No usable electron–phonon coupling was obtained."}, "agreement_between_methods": {"the_level_lies": {"in the gap's lower half": "HSE06, DD-r²SCAN, HISS and r²SCAN"}, "the_lower_barrier_on_the_curves_is": {"the hole's": "HSE06, DD-r²SCAN, HISS and r²SCAN"}, "the_electron's_capture_is": {"inverted": "HSE06, DD-r²SCAN, HISS and r²SCAN"}, "the_hole's_capture_is": {"inverted": "HSE06, DD-r²SCAN and HISS", "not inverted": "r²SCAN"}, "range_of_λ_among_the_hybrids_as_percent_of_its_mean": 10}, "atoms_in_HSE06": {"orbital_that_takes_the_carrier": "By Löwdin's projections at x = 0.5 and one k-point, which can make like atoms differ, it has 57% on Os1 (mostly d), and 3% on the half of the atoms that is furthest from the defect.", "bonds_and_near_distances_that_change_most_Å_from_+2_to_+1": ["C4–Os1 1.939 → 1.976", "Si4–C4 1.939 → 1.902", "C4–Si5 1.939 → 1.902", "Si2–C1 1.937 → 1.902", "Si1–C2 1.937 → 1.902", "Si3–C2 1.927 → 1.895"], "columns": "atom | place at x = 0, in Å from the defect's middle | move to x = 1, in Å | moments at x = 0 and 1, in μB | Bader charges likewise", "nearest_atoms": ["Os1 | 0.00 0.00 0.00 | 0.01 0.00 -0.01 | 1.15 0.65 | 1.18 1.04", "C1 | -1.59 0.92 -0.60 | -0.03 0.00 -0.02 | 0.07 0.03 | -2.13 -2.25", "C2 | 0.00 -1.84 -0.60 | -0.02 -0.02 -0.02 | 0.07 0.03 | -2.13 -2.25", "C3 | 1.59 0.92 -0.60 | 0.03 0.02 0.01 | 0.07 0.03 | -2.13 -2.24", "C4 | 0.00 0.00 1.94 | 0.02 0.01 0.03 | 0.08 0.03 | -2.13 -2.25", "Si1 | 0.00 -1.80 -2.54 | 0.00 -0.01 0.02 | 0.03 0.01 | 2.85 2.85", "Si2 | -1.56 0.90 -2.54 | -0.01 0.00 0.02 | 0.03 0.01 | 2.85 2.85", "Si3 | -1.59 -2.70 0.06 | 0.01 0.00 -0.01 | 0.03 0.01 | 2.85 2.85", "Si4 | 0.00 1.83 2.58 | 0.00 -0.02 0.00 | 0.03 0.01 | 2.84 2.84", "Si5 | 1.59 -0.92 2.58 | -0.02 0.01 0.00 | 0.03 0.01 | 2.84 2.84"]}, "curves_in_HSE06": {"columns": "x | Q in u½Å | the cell's energy in eV above its own minimum, of Os_Si(+2) | of Os_Si(+1). Brackets mark a point that the curve leaves out, as one charge's electrons are changing their state there or before it, and a dash one that wasn't obtained.", "points": ["-3.98 | -2.11 | 2.600 | –", "-2.92 | -1.55 | 1.400 | –", "-1.91 | -1.01 | 0.600 | (1.278)", "-0.92 | -0.49 | 0.140 | 0.614", "0.00 | 0.00 | 0.000 | 0.168", "0.25 | 0.13 | 0.010 | 0.095", "0.50 | 0.27 | 0.041 | 0.042", "0.75 | 0.40 | 0.093 | 0.011", "1.00 | 0.53 | 0.165 | 0.000", "1.91 | 1.01 | 0.602 | 0.142", "2.87 | 1.53 | 1.360 | 0.603", "3.84 | 2.04 | 2.434 | 1.403", "4.85 | 2.58 | (3.480) | 2.604"]}, "host_crystal": {"primitive_cell_Å": ["3.0779 0.0000 0.0000", "-1.5390 2.6655 0.0000", "0.0000 0.0000 10.0772"], "supercell_matrix": [[0, 4, 0], [2, -1, -1], [-5, -2, 0]], "nearest_image_Å": 12.3, "means_over_directions_in_r²SCAN": {"optical_permittivity": 6.64, "static_permittivity": 10.0, "mean_longitudinal_optical_phonon_meV": 121}, "masses_of_one_band_and_valley_in_HSE06": {"electron": {"density_of_states": 0.35, "harmonic_mean": 0.34}, "hole": {"density_of_states": 1.6, "harmonic_mean": 0.68}}}, "run_times": ["HSE06 relaxation and search for lower electronic states in our DFT code, 3 runs (160 atoms): 22 to 70 s each on one H100.", "HSE06 in our DFT code: both charges' relaxations, the points of both curves, and the searches for lower electronic states (160 atoms): 236 s on one H100.", "HSE06 relaxation of the perfect supercell, and band edges in the primitive cell, in our DFT code (160 atoms): 12 s on one H200.", "HSE06 electron–phonon couplings with the band edges in our DFT code (160 atoms): 103 s on one H100.", "DD-r²SCAN in our DFT code: both charges' relaxations, the points of both curves, and the searches for lower electronic states (160 atoms): 413 s on one H100.", "DD-r²SCAN relaxation of the perfect supercell, and band edges in the primitive cell, in our DFT code (160 atoms): 22 s on one H200.", "HISS in our DFT code: both charges' relaxations, the points of both curves, and the searches for lower electronic states (160 atoms): 281 s on one H100.", "HISS relaxation of the perfect supercell, and band edges in the primitive cell, in our DFT code (160 atoms): 33 s on one H200.", "r²SCAN in our DFT code: both charges' relaxations, the points of both curves, and the searches for lower electronic states (160 atoms): 2,097 s on 32 vCPUs (Intel Xeon).", "r²SCAN relaxation of the perfect supercell, and band edges in the primitive cell, in our DFT code (160 atoms): 27 s on 32 vCPUs (AMD EPYC)."]}